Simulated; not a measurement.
{"material": "amorphous As₉Se₅₁Te₄₀", "nominal_atomic_percent": {"As": 9.0, "Se": 51.0, "Te": 40.0}, "how_its_cells_were_made": "A learned potential (a NEP) cooled 6 melts of about 100 atoms (starting temperature 1200 K) at 0.7 K/ps, under 0.3 GPa, and another, PET-MAD, annealed them. VASP, in r²SCAN+rVV10 without spin, then relaxed each glass's atoms and volume at 0 K. The melts were cooled under a load, which was chosen to bring six trial glasses near their measured densities. So fast a quench leaves more disorder than a real glass has, and the composition may really crystallise or unmix.", "cell": "Number 2 of 6. One cell's values scatter about the glass's.", "atoms_in_the_cell": {"As": 10, "Se": 51, "Te": 40}, "structure": {"method": "A learned potential's quench, last relaxed in r²SCAN+rVV10 by our DFT code.", "cubic_cell_side_angstrom": 14.923, "positions_angstrom": {"As": [[10.08, 6.96, 14.12], [7.78, 14.13, 4.49], [6.55, 13.24, 11.68], [5.42, 12.58, 2.44], [11.6, 14.49, 4.3], [14.7, 5.55, 8.56], [10.67, 10.57, 3.79], [12.14, 12.9, 1.03], [10.47, 14.89, 10.63], [7.16, 8.39, 1.05]], "Se": [[1.23, 12.53, 4.47], [4.93, 11.63, 4.59], [2.44, 0.97, 14.39], [12.51, 7.56, 3.16], [7.76, 1.0, 6.13], [14.9, 13.03, 7.75], [9.57, 8.15, 1.28], [10.49, 3.19, 4.73], [6.64, 3.71, 8.67], [6.09, 14.85, 2.94], [14.05, 14.35, 1.0], [2.57, 4.14, 8.87], [4.78, 12.41, 10.17], [9.14, 11.11, 5.61], [8.46, 11.83, 11.31], [3.53, 12.44, 14.01], [1.43, 0.25, 10.74], [0.17, 9.51, 6.31], [0.48, 4.64, 1.06], [11.32, 13.11, 13.53], [12.82, 7.1, 8.14], [7.91, 3.93, 1.84], [5.31, 6.18, 3.67], [14.75, 3.06, 14.23], [6.15, 7.74, 12.93], [7.64, 11.44, 2.38], [6.67, 6.33, 14.81], [5.41, 10.11, 9.93], [7.21, 0.49, 10.64], [9.46, 8.53, 12.45], [2.2, 1.1, 1.81], [14.53, 2.58, 3.71], [12.49, 12.24, 3.9], [6.56, 8.14, 3.43], [9.37, 5.48, 7.63], [1.66, 0.83, 6.65], [6.08, 2.62, 13.93], [13.72, 3.41, 9.27], [5.62, 5.01, 6.97], [12.8, 14.58, 9.99], [10.07, 1.76, 9.06], [10.59, 5.18, 10.72], [9.56, 14.88, 3.06], [3.77, 8.03, 7.01], [11.23, 1.17, 14.3], [11.64, 8.75, 5.01], [12.41, 7.58, 14.37], [13.49, 10.93, 0.62], [1.2, 3.66, 12.43], [11.13, 14.01, 6.6], [14.87, 4.91, 6.2]], "Te": [[14.56, 0.55, 5.12], [5.44, 10.01, 7.39], [9.55, 12.83, 9.24], [11.92, 4.78, 1.26], [13.54, 10.87, 7.76], [5.58, 10.87, 13.82], [9.66, 5.05, 3.18], [1.63, 8.52, 8.21], [11.32, 7.61, 10.3], [8.1, 1.43, 12.88], [9.63, 9.65, 7.67], [3.3, 13.39, 5.73], [10.48, 3.62, 14.2], [13.06, 10.32, 11.35], [2.97, 4.86, 0.92], [11.48, 5.09, 6.29], [3.03, 9.82, 2.28], [3.88, 2.84, 2.61], [4.74, 4.22, 12.2], [13.5, 13.07, 12.09], [7.84, 12.19, 14.88], [11.67, 10.08, 13.83], [12.57, 3.86, 11.56], [12.11, 1.33, 7.57], [0.11, 7.21, 3.33], [4.21, 1.37, 7.94], [7.89, 7.54, 7.11], [1.06, 8.4, 1.02], [2.6, 4.76, 6.45], [2.98, 6.43, 10.73], [0.4, 6.02, 11.74], [3.65, 8.21, 13.02], [3.97, 0.63, 10.68], [4.69, 14.82, 13.96], [6.27, 14.43, 7.59], [2.14, 12.41, 2.05], [12.83, 1.65, 1.6], [6.65, 5.38, 10.62], [1.14, 12.75, 10.03], [6.79, 4.28, 4.59]]}}, "density": {"method": "The volume that VASP's r²SCAN+rVV10 gave after the learned potential's quench.", "known_error": "It was about 4% under the measured density in 32 chalcogenide glasses and films.", "g_per_cm3": 4.94}, "thermal_conductivity": {"method": "Calculated by the harmonic theory of Allen and Feldman, in r²SCAN+rVV10 without spin, by our plane-wave PAW DFT code. That relaxed the cell's atoms again at its volume, to 0.003 eV/Å, and found its force constants by perturbation theory, at 300 eV and Γ. They were interpolated to 4×4×4 wavevectors. The long-ranged forces of the Born charges are left out in this cell, where the filled and empty levels at that k-point, which may be a defect's, lie within 0.5 eV, and the levels there are smeared by 0.05 eV. A mode's diffusivity sums its couplings to the others by the heat flux, and we gave that sum's delta function a Gaussian's standard deviation of 0.29 meV, which is four spacings of the lower half of the modes. The modes have Bose–Einstein statistics, and the structure is frozen at every temperature. Anharmonicity, the long free paths of sound waves, any electrons' heat and a film's interfaces are left out.", "known_error": "It usually reads low, and it failed its check on changes. For about 35 chalcogenide glasses and films at room temperature, it gave a median of about 0.75 of the measured value, and 0.6 to 1.15 for eight in ten. Most bulk selenides read about 0.7, as did Ge₂Sb₂Te₅, the best-measured film, while one laboratory's films and two Te-rich glasses mostly read high. It followed the changes among bulk Ge–Ga–Se glasses, but among like tellurides it did worse than assuming none. Other temperatures are unchecked, and many such glasses soften or crystallise below 600 K.", "at_300_k_w_per_m_k": 0.134, "along_x_y_and_z_at_300_k_w_per_m_k": [0.128, 0.132, 0.141], "by_temperature_w_per_m_k": {"100 K": 0.126, "150 K": 0.131, "200 K": 0.132, "250 K": 0.133, "300 K": 0.134, "400 K": 0.134, "500 K": 0.135, "600 K": 0.135}}, "run_times": ["r²SCAN+rVV10 relaxation, perturbation theory and Allen–Feldman sums in our DFT code (101 atoms): 3,182 s on 16 vCPUs (AMD EPYC)."]}